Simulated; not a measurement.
{"formula": "YSe", "space_group": "P6_3/mmc", "property": "band gap", "method": {"name": "HSE06, without phonons or spin–orbit coupling", "program": "dft", "known_error": "In our tests HSE06 closed several narrow gaps, of up to 0.3 eV, and an optical one of 0.75 eV. A zero can also be false where the real crystal has a lower symmetry."}, "notes": ["The calculation keeps the crystal's symmetry, so it could miss a gap that needs orbitals or charges to order, or atoms to pair."], "values": {"band_gap_eV": 0.0}, "measured": ["Measured on YSe (Fm-3m): band gap 0 eV (a metal, no gap)."], "structure": {"cell": {"a": 4.011, "c": 13.836}, "sites": [["Y", "4f", "1/3", "2/3", 0.6164], ["Se", "2a", 0, 0, 0], ["Se", "2c", "1/3", "2/3", 0.25]], "relaxed_in": "r²SCAN", "starting_structure": "a calculated one from the Open Quantum Materials Database"}, "ground_state": {"method": "r²SCAN", "program": "dft", "energy_above_hull_meV_per_atom": 0, "band_gap_eV": 0.0, "magnetic_order": "none"}, "run_times": {"this_property": ["HSE06 single point with band energies (8 atoms, 98 k-points, bands at 10 k-points): 30 s on 16 vCPUs (AMD EPYC)."]}}